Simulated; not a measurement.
{"material": "ScB₂ on In₂AsP(110)", "family": "metallic compounds on III–V and II–VI semiconductors", "design": {"semiconductor": "In2AsP", "face": "(110)", "contact": "ScB2"}, "name": "ScB₂ on In₂AsP(110)", "semiconductor": "In2AsP", "semiconductor_face": "(110)", "contact": "ScB2", "contact_structure": "relaxed from COD 1510831", "contact_space_group": "P6/mmm", "spin": "none, so any magnetic order is left out", "terminating_element": null, "segregated_element": null, "method": "Periodic cells of alternating semiconductor and contact, each with two interfaces and its own orientation of the contact, which takes the strain. The learned potential PET-MAD chose each cell's endings and arrangement. Our DFT code then relaxed all but the semiconductor's middle in r²SCAN (PAW, 480 eV). A barrier joins r²SCAN's Fermi level to the bulk's HSE06 band edges through the electrostatic potential in that middle, with spin–orbit coupling in the valence edge. It and the interface energy are means of the cell's two interfaces. The interface energy is against the bulk semiconductor and the strained contact, whose strain energy is the learned potential's, at the chemical potentials given, which are in the middle of any range that is left free, and against the pure element for any added atoms. That with no reservoir has each cell at the potentials that favour it least, of those that the two crystals allow with the difference between the two mixed elements held as given. A relaxation has settled once its forces are under 0.12 eV/Å and the next step promises under 0.03 eV, or once they are under 0.35 eV/Å and two steps have gained under 0.03 eV.", "check_against_measurements": {"summary": "This method failed its comparison with measurements on such contacts. Against 47 published barriers of cleanly laid contacts on III–V crystals, nearly all pure metals and two on an antimony-covered face, it was 0.30 eV off (root mean square), and 0.19 eV too low on average. The difference between two contacts on one crystal was 0.22 eV off, which is worse than the 0.17 eV of predicting none, though the difference between two semiconductors under one metal did beat that. These compounds, the ordered alloys and interface energies are unchecked. So these values are this method's, and aren't known to be a real contact's.", "properties": {}}, "notes": ["with one cell, the barrier is that of the arrangement found, and another search could give a different one", "arsenic's chemical potential is against its layers as r²SCAN relaxed them, which lie much further apart than in grey arsenic", "every interface is clean and at 0 K; the search lets the outer 3 to 4 Å of each crystal mix, which for a reactive metal can take up most or all of the contact, as that may be only 11 Å thick", "the search is short and can miss the lowest arrangement, and the barriers have no image lowering or band bending", "the k-mesh is shifted to leave out the zone's centre, so states at a band's very edge aren't sampled; a negative barrier means that the Fermi level lies in the band, and its size is rough", "VASP supplied the band edges' small steps from the k-mesh to the true extrema, and the spin–orbit shift", "the two mixed elements' chemical potentials differ as the energies of formation of InAs and InP do, or as nearly as the contact allows", "In₂AsP is an ordered crystal, which stands for the alloy with equal parts"], "electron_barrier_eV": 0.19, "hole_barrier_eV": 0.56, "hse06_band_gap_eV": 0.75, "interface_energy_J_per_m2": 0.69, "interface_energy_with_no_reservoir_J_per_m2": 1.78, "values_are": "means over the cells", "cells_without_a_result": 0, "barrier_standard_error_eV": 0.14, "barrier_standard_error_is": "from the 0.14 eV by which such a contact's cells usually scatter", "chemical_potentials_against_the_elements_eV": {"In": -0.37, "As": -0.39, "P": -0.37, "Sc": -1.37, "B": -0.69}, "cells": [{"contact_face": "(10-10)", "contact_strains_percent": [4.0, -1.7], "area_angstrom2": 102.0, "formula": "As26B90In52P30Sc54", "electron_barrier_eV": 0.19, "hole_barrier_eV": 0.56, "interface_energy_J_per_m2": 0.69, "k_mesh": [4, 4, 1], "largest_force_eV_per_angstrom": 0.064, "relaxation_settled": true, "thickest_mixed_layer_angstrom": 0.0, "contact_atoms": 144, "contact_atoms_over_3.6_angstrom_from_the_semiconductors": 95, "structure_from_the_learned_potential": {"lattice_angstrom": [[8.496, 6.001, 0.0], [-8.496, 6.001, 0.0], [0.484, 5.088, 43.805]], "species": ["Sc", "Sc", "Sc", "Sc", "Sc", "Sc", "Sc", "Sc", "Sc", "B", "B", "B", "B", "B", "B", "B", "B", "B", "B", "B", "B", "B", "B", "B", "B", "B", "B", "Sc", "Sc", "Sc", "Sc", "Sc", "Sc", "Sc", "Sc", "Sc", "P", "P", "P", "P", "P", "P", "In", "In", "In", "In", "As", "As", "As", "In", "In", "As", "In", "In", "In", "In", "P", "In", "P", "P", "In", "P", "As", "As", "As", "As", "In", "In", "In", "In", "In", "P", "In", "P", "In", "P", "In", "P", "As", "As", "As", "As", "In", "In", "In", "In", "In", "P", "In", "P", "In", "P", "In", "P", "As", "As", "As", "As", "In", "In", "In", "In", "In", "P", "In", "P", "In", "P", "In", "P", "As", "In", "In", "In", "As", "In", "As", "As", "In", "P", "P", "In", "P", "In", "In", "P", "As", "In", "In", "In", "As", "In", "As", "As", "In", "In", "In", "As", "In", "As", "P", "P", "P", "P", "Sc", "Sc", "Sc", "Sc", "Sc", "Sc", "Sc", "Sc", "Sc", "B", "B", "B", "B", "B", "B", "B", "B", "B", "B", "B", "B", "B", "B", "B", "B", "B", "B", "Sc", "Sc", "Sc", "Sc", "Sc", "Sc", "Sc", "Sc", "Sc", "B", "B", "B", "B", "B", "B", "B", "B", "B", "B", "B", "B", "B", "B", "B", "B", "B", "B", "Sc", "Sc", "Sc", "Sc", "Sc", "Sc", "Sc", "Sc", "Sc", "B", "B", "B", "B", "B", "B", "B", "B", "B", "B", "B", "B", "B", "B", "B", "B", "B", "B", "Sc", "Sc", "Sc", "Sc", "Sc", "Sc", "Sc", "Sc", "Sc", "B", "B", "B", "B", "B", "B", "B", "B", "B", "B", "B", "B", "B", "B", "B", "B", "B", "B"], "cartesian_positions_angstrom": [[-2.334, 2.085, -16.661], [-0.445, 11.419, -16.657], [-4.217, 4.744, -16.659], [-6.104, 7.412, -16.656], [3.333, 6.081, -16.654], [1.445, 8.752, -16.648], [-1.386, 6.749, -16.648], [0.5, 4.08, -16.643], [-3.275, 9.415, -16.644], [5.68, 5.766, -15.753], [-3.734, 7.06, -15.749], [0.038, 1.74, -15.744], [0.974, 6.416, -15.733], [-6.588, 5.086, -15.744], [3.81, 8.405, -15.741], [2.858, 3.735, -15.723], [-0.909, 9.093, -15.722], [-1.862, 4.423, -15.734], [-7.522, 6.414, -14.935], [4.752, 7.087, -14.928], [-2.805, 5.738, -14.925], [1.902, 5.092, -14.882], [0.051, 7.742, -14.878], [-1.872, 10.436, -14.872], [2.85, 9.741, -14.876], [-0.911, 3.08, -14.876], [-4.681, 8.39, -14.871], [7.086, 6.767, -13.941], [-5.142, 6.052, -13.924], [4.294, 4.736, -13.878], [-3.278, 3.418, -13.881], [-2.345, 8.086, -13.862], [2.438, 7.414, -13.853], [1.428, 2.665, -13.823], [0.519, 10.156, -13.825], [-0.485, 5.411, -13.822], [1.969, 5.004, -12.914], [-0.015, 7.817, -12.904], [-4.691, 8.325, -12.861], [-1.852, 10.513, -12.856], [-0.968, 3.048, -12.845], [2.907, 9.783, -12.843], [-7.552, 6.556, -11.447], [5.045, 6.547, -11.366], [-2.938, 6.424, -11.356], [1.239, 6.555, -10.903], [-0.056, 10.567, -9.747], [4.172, 4.527, -9.709], [-4.265, 4.62, -9.698], [-2.219, 8.868, -9.689], [-2.286, 2.839, -9.662], [-0.103, 4.58, -9.639], [1.977, 2.875, -9.667], [2.07, 9.01, -9.484], [0.002, 12.008, -7.476], [4.252, 5.997, -7.47], [-6.374, 7.508, -7.454], [-4.237, 6.05, -7.442], [6.379, 7.492, -7.445], [-2.124, 7.541, -7.44], [-0.033, 6.048, -7.418], [2.138, 7.496, -7.392], [-4.248, 4.501, -5.309], [0.0, 10.502, -5.309], [0.0, 4.501, -5.309], [4.248, 4.501, -5.309], [2.124, 8.954, -5.309], [-2.124, 8.954, -5.309], [-2.124, 2.953, -5.309], [2.124, 2.953, -5.309], [-4.248, 6.048, -3.186], [2.124, 7.501, -3.186], [0.0, 0.047, -3.186], [-2.124, 7.501, -3.186], [0.0, 6.048, -3.186], [-2.124, 1.5, -3.186], [4.248, 6.048, -3.186], [2.124, 1.5, -3.186], [-4.248, 4.501, -1.062], [0.0, 10.502, -1.062], [0.0, 4.501, -1.062], [4.248, 4.501, -1.062], [2.124, 8.954, -1.062], [-2.124, 8.954, -1.062], [-2.124, 2.953, -1.062], [2.124, 2.953, -1.062], [-4.248, 6.048, 1.062], [2.124, 7.501, 1.062], [0.0, 0.047, 1.062], [-2.124, 7.501, 1.062], [0.0, 6.048, 1.062], [-2.124, 1.5, 1.062], [4.248, 6.048, 1.062], [2.124, 1.5, 1.062], [-4.248, 4.501, 3.186], [0.0, 10.502, 3.186], [0.0, 4.501, 3.186], [4.248, 4.501, 3.186], [2.124, 8.954, 3.186], [-2.124, 8.954, 3.186], [-2.124, 2.953, 3.186], [2.124, 2.953, 3.186], [-4.248, 6.048, 5.309], [2.124, 7.501, 5.309], [0.0, 0.047, 5.309], [-2.124, 7.501, 5.309], [0.0, 6.048, 5.309], [-2.124, 1.5, 5.309], [4.248, 6.048, 5.309], [2.124, 1.5, 5.309], [-0.013, 10.462, 7.395], [2.13, 2.978, 7.4], [-2.152, 8.938, 7.434], [2.138, 8.946, 7.437], [-4.246, 4.499, 7.445], [-2.129, 2.942, 7.444], [-0.004, 4.507, 7.453], [4.255, 4.527, 7.466], [8.468, 6.016, 9.485], [2.097, 1.498, 9.485], [-2.15, 7.454, 9.538], [0.021, 6.066, 9.57], [2.153, 7.519, 9.585], [-4.302, 5.999, 9.6], [4.254, 6.047, 9.62], [-2.123, 1.532, 9.614], [-0.053, 10.477, 11.655], [-2.153, 3.136, 11.668], [1.94, 2.896, 11.663], [-2.22, 8.833, 11.725], [4.151, 4.427, 11.754], [2.022, 8.85, 11.825], [0.0, 4.708, 11.827], [-4.355, 4.572, 11.863], [0.578, 0.717, 12.97], [-3.532, 6.643, 13.468], [0.789, 6.633, 13.646], [-1.757, 1.586, 13.842], [4.847, 5.783, 13.94], [-6.972, 5.48, 15.118], [-1.452, 9.532, 15.197], [2.377, 4.145, 15.213], [-2.224, 4.852, 15.227], [3.381, 8.736, 15.235], [7.535, 5.934, 16.148], [0.963, 9.096, 16.173], [-2.744, 2.487, 16.199], [-4.627, 5.164, 16.219], [-1.857, 7.2, 16.246], [0.061, 4.517, 16.26], [1.948, 1.852, 16.263], [4.728, 3.808, 16.293], [2.869, 6.48, 16.297], [-1.388, 9.526, 17.225], [3.355, 8.82, 17.232], [-2.315, 4.853, 17.237], [2.394, 4.174, 17.25], [-7.056, 5.515, 17.256], [-4.202, 7.499, 17.278], [0.507, 6.835, 17.292], [-0.405, 2.184, 17.29], [5.229, 6.162, 17.294], [2.392, 10.167, 18.072], [0.506, 0.849, 18.089], [6.169, 4.85, 18.092], [-0.427, 8.167, 18.09], [-1.354, 3.499, 18.098], [-3.267, 6.184, 18.103], [4.294, 7.487, 18.109], [1.439, 5.513, 18.117], [3.348, 2.819, 18.118], [0.033, 10.509, 18.998], [-3.733, 3.834, 19.002], [6.653, 7.174, 19.01], [1.926, 7.839, 19.016], [-5.62, 6.504, 19.016], [3.82, 5.172, 19.023], [-2.793, 8.506, 19.02], [-0.905, 5.844, 19.022], [0.98, 3.166, 19.026], [6.179, 4.84, 19.921], [3.344, 2.833, 19.927], [0.512, 0.83, 19.92], [4.293, 7.502, 19.923], [1.453, 5.505, 19.927], [-1.378, 3.507, 19.922], [2.396, 10.172, 19.902], [-0.43, 8.175, 19.916], [-3.265, 6.169, 19.921], [5.235, 6.171, 20.831], [2.399, 4.17, 20.832], [-0.433, 2.168, 20.831], [3.344, 8.838, 20.824], [0.512, 6.839, 20.832], [-2.321, 4.836, 20.827], [-7.041, 5.502, 20.822], [-1.374, 9.507, 20.825], [-4.209, 7.502, 20.833], [2.874, 6.504, 21.73], [0.039, 4.504, 21.732], [-2.792, 2.504, 21.728], [0.985, 9.172, 21.725], [-1.848, 7.172, 21.728], [-4.681, 5.169, 21.725], [7.593, 5.837, 21.728], [4.761, 3.837, 21.73], [1.927, 1.835, 21.731], [5.235, 6.17, 22.628], [2.401, 4.169, 22.628], [-0.432, 2.167, 22.628], [3.344, 8.838, 22.625], [0.513, 6.839, 22.627], [-2.321, 4.836, 22.627], [-7.039, 5.501, 22.626], [-1.373, 9.504, 22.625], [-4.208, 7.502, 22.627], [4.289, 7.503, 23.544], [1.456, 5.503, 23.542], [-1.377, 3.502, 23.544], [2.4, 10.169, 23.543], [-0.43, 8.171, 23.542], [-3.265, 6.169, 23.541], [0.512, 0.835, 23.545], [6.178, 4.836, 23.542], [3.344, 2.835, 23.543], [1.93, 7.837, 24.44], [-0.904, 5.838, 24.438], [-3.737, 3.835, 24.44], [0.042, 10.504, 24.441], [-2.79, 8.504, 24.439], [-5.624, 6.502, 24.441], [6.65, 7.171, 24.443], [3.817, 5.169, 24.438], [0.983, 3.169, 24.441], [4.29, 7.502, 25.343], [1.457, 5.502, 25.337], [-1.377, 3.502, 25.343], [2.4, 10.168, 25.345], [-0.428, 8.171, 25.341], [-3.266, 6.168, 25.336], [0.513, 0.834, 25.346], [6.18, 4.835, 25.338], [3.343, 2.833, 25.34], [3.342, 8.831, 26.262], [0.518, 6.837, 26.246], [-2.325, 4.836, 26.243], [-7.04, 5.501, 26.26], [-1.372, 9.506, 26.248], [-4.209, 7.5, 26.246], [-0.431, 2.171, 26.263], [5.239, 6.166, 26.245], [2.396, 4.168, 26.246]]}, "structure_relaxed_in_r2scan": {"lattice_angstrom": [[8.496, 6.001, 0.0], [-8.496, 6.001, 0.0], [0.488, 5.094, 43.823]], "species": ["Sc", "Sc", "Sc", "Sc", "Sc", "Sc", "Sc", "Sc", "Sc", "B", "B", "B", "B", "B", "B", "B", "B", "B", "B", "B", "B", "B", "B", "B", "B", "B", "B", "Sc", "Sc", "Sc", "Sc", "Sc", "Sc", "Sc", "Sc", "Sc", "P", "P", "P", "P", "P", "P", "In", "In", "In", "In", "As", "As", "As", "In", "In", "As", "In", "In", "In", "In", "P", "In", "P", "P", "In", "P", "As", "As", "As", "As", "In", "In", "In", "In", "In", "P", "In", "P", "In", "P", "In", "P", "As", "As", "As", "As", "In", "In", "In", "In", "In", "P", "In", "P", "In", "P", "In", "P", "As", "As", "As", "As", "In", "In", "In", "In", "In", "P", "In", "P", "In", "P", "In", "P", "As", "In", "In", "In", "As", "In", "As", "As", "In", "P", "P", "In", "P", "In", "In", "P", "As", "In", "In", "In", "As", "In", "As", "As", "In", "In", "In", "As", "In", "As", "P", "P", "P", "P", "Sc", "Sc", "Sc", "Sc", "Sc", "Sc", "Sc", "Sc", "Sc", "B", "B", "B", "B", "B", "B", "B", "B", "B", "B", "B", "B", "B", "B", "B", "B", "B", "B", "Sc", "Sc", "Sc", "Sc", "Sc", "Sc", "Sc", "Sc", "Sc", "B", "B", "B", "B", "B", "B", "B", "B", "B", "B", "B", "B", "B", "B", "B", "B", "B", "B", "Sc", "Sc", "Sc", "Sc", "Sc", "Sc", "Sc", "Sc", "Sc", "B", "B", "B", "B", "B", "B", "B", "B", "B", "B", "B", "B", "B", "B", "B", "B", "B", "B", "Sc", "Sc", "Sc", "Sc", "Sc", "Sc", "Sc", "Sc", "Sc", "B", "B", "B", "B", "B", "B", "B", "B", "B", "B", "B", "B", "B", "B", "B", "B", "B", "B"], "cartesian_positions_angstrom": [[-2.339, 2.079, -16.664], [-0.446, 11.42, -16.653], [-4.216, 4.749, -16.662], [-6.105, 7.409, -16.656], [3.334, 6.082, -16.645], [1.443, 8.75, -16.658], [-1.385, 6.746, -16.644], [0.503, 4.083, -16.654], [-3.274, 9.416, -16.649], [5.682, 5.76, -15.775], [-3.738, 7.07, -15.769], [0.031, 1.747, -15.768], [0.972, 6.419, -15.739], [-6.589, 5.084, -15.77], [3.806, 8.413, -15.766], [2.859, 3.737, -15.73], [-0.911, 9.086, -15.726], [-1.86, 4.416, -15.76], [-7.521, 6.414, -14.953], [4.749, 7.096, -14.95], [-2.804, 5.733, -14.949], [1.904, 5.093, -14.883], [0.05, 7.743, -14.887], [-1.875, 10.443, -14.868], [2.848, 9.744, -14.89], [-0.913, 3.08, -14.896], [-4.672, 8.393, -14.878], [7.089, 6.774, -13.961], [-5.146, 6.052, -13.957], [4.294, 4.73, -13.891], [-3.28, 3.418, -13.912], [-2.345, 8.091, -13.86], [2.446, 7.421, -13.855], [1.425, 2.673, -13.829], [0.515, 10.147, -13.836], [-0.476, 5.408, -13.843], [1.984, 5.01, -12.896], [-0.02, 7.799, -12.893], [-4.693, 8.287, -12.854], [-1.866, 10.548, -12.842], [-0.968, 3.049, -12.87], [2.905, 9.793, -12.867], [-7.554, 6.593, -11.395], [5.004, 6.62, -11.387], [-2.916, 6.425, -11.339], [1.279, 6.547, -10.87], [-0.031, 10.554, -9.743], [4.151, 4.526, -9.752], [-4.261, 4.634, -9.698], [-2.218, 8.89, -9.684], [-2.329, 2.813, -9.623], [-0.161, 4.587, -9.672], [1.938, 2.915, -9.626], [2.089, 9.005, -9.468], [0.016, 11.996, -7.484], [4.257, 5.967, -7.495], [-6.373, 7.506, -7.439], [-4.224, 6.052, -7.447], [6.38, 7.468, -7.42], [-2.115, 7.545, -7.435], [-0.028, 6.032, -7.438], [2.147, 7.481, -7.38], [-4.248, 4.501, -5.309], [0.0, 10.502, -5.309], [0.0, 4.501, -5.309], [4.248, 4.501, -5.309], [2.124, 8.954, -5.309], [-2.124, 8.954, -5.309], [-2.124, 2.953, -5.309], [2.124, 2.953, -5.309], [-4.248, 6.048, -3.186], [2.124, 7.501, -3.186], [0.0, 0.047, -3.186], [-2.124, 7.501, -3.186], [0.0, 6.048, -3.186], [-2.124, 1.5, -3.186], [4.248, 6.048, -3.186], [2.124, 1.5, -3.186], [-4.248, 4.501, -1.062], [0.0, 10.502, -1.062], [0.0, 4.501, -1.062], [4.248, 4.501, -1.062], [2.124, 8.954, -1.062], [-2.124, 8.954, -1.062], [-2.124, 2.953, -1.062], [2.124, 2.953, -1.062], [-4.248, 6.048, 1.062], [2.124, 7.501, 1.062], [0.0, 0.047, 1.062], [-2.124, 7.501, 1.062], [0.0, 6.048, 1.062], [-2.124, 1.5, 1.062], [4.248, 6.048, 1.062], [2.124, 1.5, 1.062], [-4.248, 4.501, 3.186], [0.0, 10.502, 3.186], [0.0, 4.501, 3.186], [4.248, 4.501, 3.186], [2.124, 8.954, 3.186], [-2.124, 8.954, 3.186], [-2.124, 2.953, 3.186], [2.124, 2.953, 3.186], [-4.248, 6.048, 5.309], [2.124, 7.501, 5.309], [0.0, 0.047, 5.309], [-2.124, 7.501, 5.309], [0.0, 6.048, 5.309], [-2.124, 1.5, 5.309], [4.248, 6.048, 5.309], [2.124, 1.5, 5.309], [-0.023, 10.46, 7.391], [2.126, 2.971, 7.4], [-2.16, 8.937, 7.429], [2.131, 8.947, 7.433], [-4.254, 4.496, 7.439], [-2.133, 2.942, 7.443], [-0.008, 4.5, 7.443], [4.248, 4.525, 7.459], [8.462, 6.001, 9.492], [2.084, 1.489, 9.468], [-2.152, 7.428, 9.503], [0.021, 6.034, 9.583], [2.137, 7.51, 9.563], [-4.315, 5.988, 9.601], [4.249, 6.05, 9.615], [-2.129, 1.534, 9.609], [-0.103, 10.465, 11.667], [-2.191, 3.138, 11.668], [1.886, 2.865, 11.654], [-2.247, 8.824, 11.654], [4.105, 4.376, 11.706], [1.977, 8.852, 11.784], [-0.035, 4.702, 11.851], [-4.4, 4.573, 11.866], [0.503, 0.732, 12.972], [-3.481, 6.649, 13.436], [0.745, 6.721, 13.634], [-1.874, 1.526, 13.806], [4.89, 5.624, 13.896], [-6.966, 5.522, 15.11], [-1.442, 9.518, 15.218], [2.409, 4.178, 15.227], [-2.233, 4.862, 15.228], [3.384, 8.707, 15.241], [7.538, 5.945, 16.162], [0.976, 9.114, 16.183], [-2.738, 2.487, 16.214], [-4.625, 5.165, 16.237], [-1.839, 7.196, 16.264], [0.07, 4.529, 16.271], [1.958, 1.863, 16.269], [4.744, 3.797, 16.333], [2.897, 6.484, 16.327], [-1.373, 9.536, 17.24], [3.368, 8.829, 17.244], [-2.317, 4.864, 17.245], [2.412, 4.192, 17.25], [-7.045, 5.525, 17.255], [-4.192, 7.505, 17.297], [0.519, 6.84, 17.304], [-0.385, 2.203, 17.272], [5.243, 6.16, 17.294], [2.397, 10.171, 18.083], [0.523, 0.861, 18.111], [6.182, 4.847, 18.121], [-0.422, 8.181, 18.112], [-1.347, 3.512, 18.114], [-3.259, 6.184, 18.126], [4.3, 7.502, 18.135], [1.459, 5.518, 18.137], [3.358, 2.832, 18.137], [0.044, 10.515, 19.008], [-3.726, 3.84, 19.015], [6.668, 7.187, 18.991], [1.937, 7.842, 19.01], [-5.617, 6.51, 19.007], [3.83, 5.182, 19.024], [-2.787, 8.51, 19.019], [-0.893, 5.849, 19.015], [0.985, 3.175, 19.025], [6.189, 4.84, 19.921], [3.343, 2.845, 19.926], [0.524, 0.831, 19.915], [4.296, 7.509, 19.924], [1.462, 5.499, 19.928], [-1.376, 3.522, 19.916], [2.402, 10.177, 19.9], [-0.43, 8.188, 19.912], [-3.251, 6.166, 19.919], [5.247, 6.179, 20.836], [2.404, 4.177, 20.84], [-0.427, 2.174, 20.834], [3.354, 8.845, 20.831], [0.524, 6.841, 20.832], [-2.319, 4.839, 20.838], [-7.036, 5.502, 20.831], [-1.364, 9.516, 20.837], [-4.203, 7.509, 20.835], [2.881, 6.511, 21.729], [0.043, 4.508, 21.731], [-2.786, 2.51, 21.727], [0.989, 9.175, 21.723], [-1.842, 7.179, 21.728], [-4.675, 5.173, 21.721], [7.6, 5.844, 21.724], [4.767, 3.842, 21.729], [1.933, 1.841, 21.73], [5.243, 6.178, 22.636], [2.406, 4.174, 22.638], [-0.428, 2.172, 22.632], [3.344, 8.842, 22.636], [0.516, 6.842, 22.631], [-2.315, 4.844, 22.638], [-7.029, 5.505, 22.636], [-1.369, 9.51, 22.638], [-4.204, 7.506, 22.633], [4.291, 7.509, 23.549], [1.46, 5.507, 23.549], [-1.366, 3.505, 23.552], [2.407, 10.174, 23.555], [-0.426, 8.176, 23.547], [-3.262, 6.172, 23.549], [0.513, 0.837, 23.552], [6.181, 4.841, 23.552], [3.348, 2.839, 23.547], [1.935, 7.843, 24.461], [-0.899, 5.84, 24.452], [-3.732, 3.84, 24.459], [0.046, 10.507, 24.46], [-2.787, 8.51, 24.458], [-5.623, 6.506, 24.459], [6.652, 7.176, 24.463], [3.819, 5.173, 24.455], [0.988, 3.175, 24.458], [4.299, 7.512, 25.353], [1.459, 5.51, 25.347], [-1.375, 3.502, 25.354], [2.406, 10.174, 25.36], [-0.418, 8.177, 25.344], [-3.266, 6.174, 25.345], [0.516, 0.842, 25.359], [6.185, 4.845, 25.348], [3.344, 2.837, 25.344], [3.347, 8.835, 26.284], [0.516, 6.848, 26.262], [-2.313, 4.834, 26.26], [-7.035, 5.508, 26.278], [-1.363, 9.505, 26.265], [-4.212, 7.513, 26.263], [-0.427, 2.178, 26.285], [5.236, 6.181, 26.264], [2.404, 4.166, 26.26]]}}], "notes_on_the_results": {"notes": ["the search could add or remove atoms at the chemical potentials given, as if from a reservoir, and the interface energy includes what that gained; had the two crystals been their only source, with pure elements left over or the alloy's proportions shifted, the same cells would give 1.78 J/m², or less if those elements reacted in turn"]}, "run_times": ["structure search with the learned potential PET-MAD, 6 runs (124 to 264 atoms): 509 to 1,017 s each on 16 vCPUs (AMD EPYC, Intel Xeon).", "r²SCAN relaxation in our DFT code (252 atoms): 150 s on 60 vCPUs (AMD EPYC).", "r²SCAN single point in our DFT code (252 atoms): 1,803 s on 60 vCPUs (Intel Xeon)."]}